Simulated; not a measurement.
{"step": "RuCl4* → RuCl3* + Cl*", "covered_by": "CH3*, 7 in the cell, or 6.5 a nm²", "face": "RuAl(100)", "about": "Part of a network of reactions for the thermal atomic layer deposition of RuAl on itself. The slab was cut from the crystal at rev-vdW-DF2's lattice (a = 2.993 Å), and is 8.8 Å thick, with its lowest 57% of atoms held and Al outermost. In rev-vdW-DF2 it had the lowest surface energy of 8 endings of 5 low-index faces that aren't polar, each in its smallest cell, at chemical potentials midway between those of the film's equilibria with its two neighbouring solids. In rev-vdW-DF2's tests of this slab with Cl, CO and an adatom, a finer k-mesh than the energies' moved an energy of adsorption by up to 0.02 eV (0.9%), a wider cell (where the site was the same) by 0.02 eV (0.9%), and more held layers by 0.02 eV (1.2%), where the percentages are of those energies' mean size.", "method": "Plane-wave PAW DFT in our DFT code. rev-vdW-DF2 made the structures and vibrations, from starts that learned potentials proposed, and r²SCAN+rVV10, optB88-vdW and RPBE are single points on those structures. optB88-vdW is close kin to rev-vdW-DF2, so their agreement shows little. RPBE has no dispersion, so it binds large fragments too weakly, to the slab and to each other. A star marks what is adsorbed. Energies are electronic, with no zero-point energy unless they say so. PET-MAD ran with D3 dispersion. The slab is Al48Ru36, with its lowest 48 atoms held, in a cell of 1.07 nm² by 25 Å, with a dipole correction. Its k-mesh is 2×2 shifted for structures and 3×3 for energies, which are extrapolated from a Gaussian smearing of 0.2 eV. Each energy had a search for lower electronic states. rev-vdW-DF2's also tested for a magnet, and the other methods have spin only where it found one. In a bond or a structure the slab's atoms are marked (s) and the layer's (l), and z is from the slab's highest atom under the layer alone. Atoms count as bonded within 1.22 times the sum of their covalent radii plus 0.1 Å, and hollows of different stacking aren't told apart. Wavenumbers are with the slab held still, so by the reduced mass the stretch of a bond to one of its atoms is too low, by up to about half where that atom is much the lighter. The layer is held still too, so the stretch of a heavy atom's bond to one of its light atoms can be several times too low. The layer's copies are spectators, and whatever the equation names is added to them. Every structure has that same count, which stay whole on the slab but are arranged anew, and its energy is taken against the layer alone, as its own search arranged it, which needn't be the lowest way. What is added can squeeze the spectators into the rest of a small cell, which can cost more than on a wide face at this coverage. Only a metal atom that is added, bare or in a complex, may bond to spectators, and not if one of its ligands is their like. Any other bond to one counts as another species, and so as another step. Whether such a layer would form, or last at a process's temperature, isn't tested here. Each reactant and product is at its lowest found, in a cell of its own with the whole layer. But RuCl4* was sought by landing the free molecule, so a lower form may lie behind a barrier. A path may pass through such a form, and the values still count from the given one.", "the_layer_alone_in_rev-vdW-DF2": {"copies_by_their_bonds": {"C to 1 Al": 7}}, "search": "The learned potential PET-MAD began 18 scans and 40 guesses with the bonds half made, tried tops in 64 further arrangements of the spectators, and refined the lowest. DFT tried 3 of its lowest paths, and a lower one may exist. Moves between sites, of the spectators too, are taken to be faster than the step.", "known_errors": ["Against 15 barriers of small molecules on Ru, Rh, Ir and NiAl, derived from measurements (three are those of functionals that match molecular beams, one of them RPBE), the mean absolute error was 0.41 eV (46% of the mean size) in rev-vdW-DF2, 0.50 (55%) in r²SCAN+rVV10, 0.35 (39%) in optB88-vdW and 0.16 (18%) in RPBE. On average rev-vdW-DF2 put the 7 from the gas 0.56 eV (77%) too low, the 5 splittings on the surface 0.29 eV (31%) too low and the 3 recombinations 0.28 eV (22%) too high. In rev-vdW-DF2, 29 differences between them of over 0.2 eV (0.87 on average) were 58% off, and 86% had the right sign. So rev-vdW-DF2 missed our pass mark (0.2 eV and 25%, with differences under 50% off and 85% right in sign). RPBE met it. Trends between faces are barely tested. No measured case had a halogen, a precursor or a large ligand, or was on Mo or a silicide.", "In all 26 whole reactions that were checked against tabulated enthalpies (of metal halides, carbonyls and RuO₄), all four methods put the way from the gaseous precursor to the film too far uphill, by a mean 1.6 to 1.9 eV a molecule (47% to 57% of the mean size). Their spread doesn't show this error, and how it's shared among the steps is unknown.", "That check is of clean faces. Among spectators only two values were checked, water's binding among O on Ru and CO's barrier to burning among O on Rh (with 0.44 of a layer, against the measured 0.5), and the mean absolute error was 0.18 eV (20% of the mean size) in rev-vdW-DF2, 0.33 (37%) in r²SCAN+rVV10, 0.18 (21%) in optB88-vdW and 0.27 (30%) in RPBE. These are too few for a pass.", "A lower arrangement may exist. A fragment that is no step's reactant has seldom had such a start.", "Of 161 random states and tops on covered faces, a search twice as long from another seed found one lower by over 0.1 eV for 29 (18%), by 1.12 eV at most, and only a higher one for 25. It found one for 1 of the 2 that had none.", "In 14 random cases with no spin in the narrower cells, VASP's r²SCAN+rVV10 gave the saddles' heights over their two ends within 0.008 eV of this program's on average (1.0% of their mean size), and 0.04 eV at worst."], "outcome": "The top is a saddle that was converged on DFT's forces, with a negative curvature along its mode. DFT relaxations from its two sides gave the structures before and after it. Those could stop at 0.05 eV/Å, so either may be a shelf and no true minimum.", "top_above_the_reactants_eV": {"covered": {"rev-vdW-DF2": 0.31, "r²SCAN+rVV10": 0.26, "optB88-vdW": 0.28, "RPBE": 0.21, "range": "0.10 eV, 38% of their mean size (0.05 eV without RPBE)"}, "clean": {"rev-vdW-DF2": 0.53, "r²SCAN+rVV10": 0.57, "optB88-vdW": 0.47, "RPBE": 0.47}}, "top_above_the_free_molecule_eV": {"covered": {"rev-vdW-DF2": -2.41, "r²SCAN+rVV10": -2.68, "optB88-vdW": -2.45, "RPBE": 0.28, "range": "2.96 eV, 151% of their mean size (0.27 eV without RPBE)", "signs": "differ, but only by RPBE's"}, "clean": {"rev-vdW-DF2": -6.31, "r²SCAN+rVV10": -6.47, "optB88-vdW": -6.47, "RPBE": -5.03}}, "rise_of_the_top_from_the_clean_face_eV": {"rev-vdW-DF2": 3.9, "r²SCAN+rVV10": 3.79, "optB88-vdW": 4.02, "RPBE": 5.3, "range": "1.51 eV, 36% of their mean size (0.23 eV without RPBE)", "signs": "agree"}, "entrance": "PET-MAD pressed the molecule through the layer onto the slab and lifted it off in several ways, and DFT relaxed only the highest point of the lowest one or two, with the height of its centre held and springs that keep its bonds from stretching far, which can raise it. A point whose layer then moved by over 0.8 Å is passed over, so the easiest way in may be lower. It lay 3.4 Å from the slab, and at -0.38 eV against the free molecule in rev-vdW-DF2. So no clear barrier over the gas was seen, but the potential may hide one further in. In rev-vdW-DF2 it takes 0.5 eV/Å to hold it there, so it's on a steep slope, and the top lies elsewhere. The layer moved by up to 0.4 Å in that relaxation, so a point further in may lie higher.", "rates": {"about": "By transition-state theory, at kT/h over the highest in free energy of the top and the two sides, with no tunnelling, diffusion or count of equivalent paths. Where two fragments meet, a constant is per site, and is to be multiplied by both coverages. The adsorbate's atoms vibrate harmonically on a rigid slab, with imaginary modes and those under 50 cm⁻¹ raised to that, which understates the entropy of what is loosely bound. They leave out the layer's own vibrations and the entropy of its arrangements. The products apart have no energy here, so no rise to them is counted.", "°C": [200, 300, 400], "forward": {"rev-vdW-DF2_zero_point_change_to_the_top_eV": -0.02, "rev-vdW-DF2_prefactor_over_the_top_at_300_°C_per_s": "7.4e+12", "log10_rate_constant_per_s": {"rev-vdW-DF2": [9.7, 10.3, 10.7], "r²SCAN+rVV10": [10.3, 10.8, 11.1], "optB88-vdW": [10.0, 10.5, 10.9], "RPBE": [10.8, 11.2, 11.4], "range": [1.1, 0.9, 0.7], "range_without_RPBE": [0.6, 0.5, 0.4]}}, "from_the_gas": {"about": "Of an ideal gas that is trapped at every collision, and then either leaves or takes this step, on 15 sites a nm². It assumes a free way to where the path begins, which may be a ready hole in the layer, so the real chance may be orders of magnitude lower.", "collisions_per_site_and_s_at_10_Pa": [5200.0, 4700.0, 4300.0], "log10_chance_per_collision_if_the_way_in_is_free": {"rev-vdW-DF2": [0.0, 0.0, 0.0], "r²SCAN+rVV10": [0.0, 0.0, 0.0], "optB88-vdW": [0.0, 0.0, 0.0], "RPBE": [-9.9, -9.2, -8.7], "range": [9.9, 9.2, 8.7], "range_without_RPBE": [0.0, 0.0, 0.0]}}}, "in_rev-vdW-DF2": {"apart": {"RuCl4*": "Ru to 3 Al; Cl to 1 Al (×3)"}, "along_the_path": {"before": {"eV_against_the_top_on_the_structures_mesh": -0.3, "parting_Ru1–Cl2_Å": 2.4, "bonded": "Ru to 3 Al; Cl to 1 Al (×3)"}, "top": {"eV_against_the_top_on_the_structures_mesh": 0.0, "parting_Ru1–Cl2_Å": 3.18, "bonded": "Ru to 4 Al and 1 Ru; Cl to 1 Al (×3)"}, "after": {"eV_against_the_top_on_the_structures_mesh": -0.27, "parting_Ru1–Cl2_Å": 3.8, "bonded": "Ru to 4 Al and 1 Ru; Cl to 2 Al; Cl to 1 Al (×2)"}}, "at_the_top": {"bonds_to_the_slab_Å": {"Ru1–Al(s)": [2.46, 2.71, 2.83, 3.01], "Ru1–Ru(s)": [3.13], "Cl2–Al(s)": [2.22], "Cl3–Al(s)": [2.2], "Cl4–Al(s)": [2.23]}, "own_bonds_Å": {"Ru1–Cl3": 2.33, "Ru1–Cl4": 2.36, "Ru1–Cl5": 2.29}, "bader_charge_e": -2.64, "bader_charges_e": {"Ru1": -0.13, "Cl2": -0.77, "Cl3": -0.66, "Cl4": -0.67, "Cl5": -0.41}, "work_function_eV": {"the_layer_alone": 5.05, "with_it": 5.95}, "moment_of_the_cell_μB": 0.98, "wavenumbers_cm-1": "77i 63 77 93 107 135 144 159 180 255 268 273 303 342 352", "to_the_nearest_spectators_Å": ["Cl3–H(l) 2.36", "Cl3–H(l) 2.42", "Cl4–H(l) 2.45"], "structure_Å": "Ru1 0.00 0.00 1.53; Cl2 -2.83 -1.42 1.83; Cl3 0.39 -2.26 1.94; Cl4 -0.72 2.19 2.00; Cl5 0.92 0.19 3.61; Ru(s) -0.35 -0.14 -1.58; Al(s) 0.12 -2.21 -0.25; Al(s) -0.76 1.94 -0.21; Al(s) 1.73 0.28 -0.19; Al(s) -2.42 -0.57 -0.18; H(l) 2.02 -3.88 2.51; H(l) -1.14 -4.07 2.44; H(l) -2.85 3.30 2.48"}}, "notes": ["Each method takes the free molecule at its own lowest spin, with 0 unpaired electrons in rev-vdW-DF2, but 4 in r²SCAN+rVV10. On the surface they all began from rev-vdW-DF2's spin, so one that favours another may bind it too weakly, by up to several tenths of an eV."], "run_times": ["a search for a fragment's layers with the learned potential PET-MAD (140 atoms): 3,608 s on 16 vCPUs (AMD EPYC).", "anneals by molecular dynamics, and relaxations with a learned potential, and not DFT (112 atoms): 121 s on one shared H100.", "relaxations with a learned potential, and not DFT (112 atoms): 1 s on one shared H100.", "rev-vdW-DF2 relaxation of a slab in our DFT code, 5 runs (112 atoms): 65 to 105 s each on 16 vCPUs (AMD EPYC).", "rev-vdW-DF2 single point on a slab in our DFT code, with a search for lower electronic states, 2 runs (112 atoms): 34 to 270 s each on 16 vCPUs (AMD EPYC).", "a search for a fragment's poses with the learned potential PET-MAD (89 atoms): 289 s on 16 vCPUs (AMD EPYC).", "a search for a step's saddles with the learned potential PET-MAD, 2 runs (89 to 117 atoms): 958 to 1,944 s each on 16 vCPUs (AMD EPYC, Intel Xeon).", "a search for a fragment's poses among spectators with the learned potential PET-MAD (117 atoms): 1,100 s on 16 vCPUs (Intel Xeon).", "rev-vdW-DF2 search for a saddle and its ends in our DFT code, with the learned potential PET-MAD choosing the steps (117 atoms): 2,248 s on 16 vCPUs (Intel Xeon).", "r²SCAN+rVV10 single point on a slab in our DFT code, with a search for lower electronic states (112 atoms): 257 s on 16 vCPUs (Intel Xeon).", "optB88-vdW single point on a slab in our DFT code, with a search for lower electronic states (112 atoms): 53 s on 16 vCPUs (AMD EPYC).", "RPBE single point on a slab in our DFT code, with a search for lower electronic states (112 atoms): 37 s on 16 vCPUs (AMD EPYC).", "rev-vdW-DF2 single point on a slab in our DFT code, with a search for lower electronic states (117 atoms): 151 s on 32 vCPUs (AMD EPYC).", "r²SCAN+rVV10 single point on a slab in our DFT code, with a search for lower electronic states (117 atoms): 170 s on 32 vCPUs (AMD EPYC).", "optB88-vdW single point on a slab in our DFT code, with a search for lower electronic states (117 atoms): 160 s on 32 vCPUs (Intel Xeon).", "RPBE single point on a slab in our DFT code, with a search for lower electronic states (117 atoms): 105 s on 32 vCPUs (AMD EPYC).", "rev-vdW-DF2 force constants of an adsorbate by finite differences in our DFT code (117 atoms): 575 s on 16 vCPUs (AMD EPYC)."]}